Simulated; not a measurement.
{"formula": "Ba2Mg2SnSi", "space_group": "P4mm", "property": "orbital make-up of the electronic states", "method": {"name": "r²SCAN, with Löwdin's projections of the states", "program": "our DFT code", "known_error": "In our tests on 61 crystals, our DFT code and VASP agreed within 0.05 eV on a centre and 1 point on a share nine times in ten, but another choice of orbitals often changes a share by 10 to 60% of itself, and typically moves a centre by 0.1 eV, or by 0.3 for an early metal's d and 0.7 for a metal's p."}, "notes": ["Our DFT code projects the states on free atoms' orbitals, made orthogonal by Löwdin's method, and our own script averages over energy, so counts and shares are approximate.", "A shell's centre is the mean energy of the middle 80% of its filled states, over all its element's atoms, and its marks are the means around their 10% and 90% points. Its count includes its share of the bonds, so a formally empty shell has one too.", "Energies are from the Fermi level, and states are counted down to −17 eV. A shell may have gaps between its marks, so its centre is a mean and needn't be a level. Weight in a distant band can pull a mark far out, and the centre too.", "Densities of states are of both spins, and are converged to about 5%, except beside narrow peaks and in dips. Those at the Fermi level are averaged over about 0.1 eV, so beside a steep edge they take in its tail.", "The rest of the states lies in shells that aren't named, such as most elements' outer s, or in no orbital, as between the atoms. Most metals' empty p shells aren't projected on, so their neighbours' counts and shares take in part of that weight.", "The empty d shell of Ba is projected on for the shares, and not for the counts.", "The d shell of Ba is wide enough to take in part of the neighbours' states, so its weight at the Fermi level can be too high.", "These states are calculated without spin–orbit coupling, which would split Ba 5p and Sn 5p."], "values": {"filled_shells": {"Ba 5p": {"electrons_per_atom": 6.0, "centre_eV": -14.22, "lower_mark_eV": -14.4, "upper_mark_eV": -14.1}, "Sn 5s": {"electrons_per_atom": 1.7, "centre_eV": -7.21, "lower_mark_eV": -7.9, "upper_mark_eV": -4.9}, "Sn 5p": {"electrons_per_atom": 4.5, "centre_eV": -1.77, "lower_mark_eV": -3.4, "upper_mark_eV": -0.7}, "Si 3p": {"electrons_per_atom": 4.4, "centre_eV": -1.77, "lower_mark_eV": -3.3, "upper_mark_eV": -0.8}}, "states_at_the_fermi_level_per_eV_per_atom": 0.087, "mean_states_per_eV_per_atom_in_ranges_from_the_fermi_level": {"−1.5 to 0 eV": 0.57, "−0.3 to 0 eV": 0.087, "0 to 0.3 eV": 0.076, "0 to 1.5 eV": 0.46}, "shares_at_the_fermi_level_percent": {"Sn 5p": 34, "Ba 5d": 33, "Si 3p": 24, "the rest": 9}, "states_at_the_fermi_level_per_eV_per_atom_of_its_element": {"Ba 5d": 0.086, "Sn 5s": 0.001, "Sn 5p": 0.18, "Si 3p": 0.13}}, "structure": {"cell": {"a": 4.794, "c": 8.041}, "sites": [["Ba", "1a", 0, 0, 0], ["Ba", "1b", 0.5, 0.5, 0.3278], ["Mg", "2c", 0.5, 0, 0.6777], ["Sn", "1a", 0, 0, 0.4592], ["Si", "1b", 0.5, 0.5, 0.8723]], "relaxed_in": "r²SCAN", "starting_structure": "a calculated one from the Open Quantum Materials Database"}, "ground_state": {"method": "r²SCAN", "program": "our DFT code", "energy_above_hull_meV_per_atom": 16, "magnetic_order": "none"}, "notes_on_the_results": {"notes": ["Within 1.5 eV of the Fermi level the density of states, per eV and atom and averaged over about 0.1 eV, is highest (1.36) at the lower end of that range. Within 1.5 eV of the Fermi level it is lowest (0.075) at −0.10 eV."]}, "run_times": {"this_property": ["Our DFT code, r²SCAN single point with density of states, 2 runs (6 atoms, 320 k-points, 1,568-point k-mesh for the density of states): 40 to 47 s each on 4 vCPUs (AMD EPYC).", "Of these, the runs added for the analysis of the shells (methods run: r²SCAN) used 2.7 vCPU-minutes.", "Of these, the runs added for the analysis of the Fermi level (methods run: r²SCAN) used 3.1 vCPU-minutes.", "A calculation may also rest on runs that weren't added for it."]}}